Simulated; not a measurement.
{"formula": "LiBaPu2Br8", "space_group": "P2/m", "property": "magnetic ground state among collinear orders", "method": {"name": "r²SCAN+rVV10", "program": "dft", "known_error": "On compounds of Ce, Yb and the actinides in our tests, it told rightly whether a magnet has a net moment or is an antiferromagnet in 29 of 41, and gave moments to 30 of 43 that have no magnetic order."}, "notes": ["The moments are spins alone, and a site's is that within a sphere whose radius is about 0.4 of its atom's shortest bond.", "A label such as Br1 counts that element's sites, in the structure's order.", "The values with spin–orbit coupling rest on a further run, with no atom moved and the spins started along c. All the others leave it out. A small change in an actinide's spin doesn't show that the coupling matters little.", "The polarisation is averaged over about 0.1 eV.", "A partly filled 5f shell has several states in r²SCAN, and a calculation can end in one that is up to 0.1 eV per atom above the lowest, with another gap and another ranking of the magnetic orders. In our tests, r²SCAN's volumes for metals with moments on plutonium ran from 6% too small to 10% too large. In our tests, r²SCAN put plutonium's dihalides, Pu₂Cl₅ and Pu₂Br₅ 50 to 150 meV per atom below mixtures of the metal and the trihalide. That is doubtful, since a study of the phase diagram of Pu and PuCl₃ found no lower chloride (Los Alamos report LADC-5728).", "The moments on plutonium are the spins alone, without the orbital moment, which opposes the spin and is usually as large or larger. The real moments on plutonium, and their order, may be quite different, and in many such metals they vanish. With five 5f electrons plutonium's real moment is about 1 μB at most, and with six it is zero, so a larger spin here doesn't mean a larger real moment.", "Without a U, r²SCAN+rVV10 can turn an insulating oxide or halide with moments into a metal.", "r²SCAN+rVV10 can give a metal moments that are too large, or that the real one lacks, and can choose the wrong order."], "caution": "Some of these results are doubtful; see the notes after them.", "values": {"magnetic_order": "ferromagnetic", "kind_of_order_is_decided_in_this_method": false, "net_moment_μB_per_formula_unit": 11.0, "magnetisation_T": 0.31, "site_moments_μB": {"Pu": 5.19, "Br1": -0.03}, "spin_polarisation_at_fermi_level_percent": 100, "whole_band_gap_of_the_insulating_spin_eV": 5.0, "with_spin_orbit": {"sizes_of_spin_moments_μB": {"Pu": 5.04}, "net_spin_moment_μB_per_formula_unit": 10.73}, "without_it_on_the_same_k_points": {"sizes_of_spin_moments_μB": {"Pu": 5.19}, "net_spin_moment_μB_per_formula_unit": 11.0}, "list_of_orders": [{"order": "parallel spins", "energy_meV_per_magnetic_atom": 0}, {"order": "spins opposed in none of the Pu–Pu pairs at 4.20 Å, none at 4.73 Å, all at 6.74 Å and none at 6.91 Å", "energy_meV_per_magnetic_atom": 0.2}, {"order": "spins opposed in none of the Pu–Pu pairs at 4.20 Å, none at 4.73 Å, none at 6.74 Å and all at 6.91 Å", "energy_meV_per_magnetic_atom": 0.5}, {"order": "spins opposed in none of the Pu–Pu pairs at 4.20 Å, none at 4.73 Å, all at 6.74 Å and all at 6.91 Å", "energy_meV_per_magnetic_atom": 1.1}, {"order": "spins opposed in all of the Pu–Pu pairs at 4.20 Å, none at 4.73 Å, none at 6.74 Å and all at 6.91 Å", "energy_meV_per_magnetic_atom": 15.4}]}, "structure": {"cell": {"a": 6.739, "b": 8.936, "c": 6.91, "beta": 92.35}, "sites": [["Li", "1a", 0, 0, 0], ["Ba", "1b", 0, 0.5, 0], ["Pu", "2l", 0.5, 0.2352, 0.5], ["Br", "2m", 0.2509, 0, 0.657], ["Br", "2n", 0.261, 0.5, 0.6214], ["Br", "4o", 0.2478, 0.2183, 0.1477]], "relaxed_in": "r²SCAN+rVV10", "starting_structure": "a calculated one from the Alexandria database"}, "ground_state": {"method": "r²SCAN+rVV10", "program": "dft", "energy_above_hull_meV_per_atom": 76}, "notes_on_the_results": {"notes": ["By their coarse meshes of k-points, the list's energies can be several meV off.", "The magnetic order is undecided, since the lowest states are too close to rank with confidence. One of them has opposed spins and no net moment, and the values are for another.", "This is the lowest state found from 16 collinear starts. The list's distances and energies, per Pu, are from rougher runs with fewer k-points, on the structure relaxed from parallel spins. With the full k-points, and relaxed only where that promised a gain, the best other state lies 0.2 meV per Pu higher. The list leaves out further states, from +8.6 up.", "The ground state's Fermi level lies about 0.1 eV above a gap of about 0.4 eV, with 1 electron between them for every 12 atoms. It is a half-metal, with its gap in the minority spin. DFT can miss strong correlation in the 5f bands of plutonium, so the real states at the Fermi level may be quite different."]}}